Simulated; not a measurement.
{"formula": "La2RhPd3Sb4", "space_group": "P-4m2", "property": "Bader charges", "method": {"name": "r²SCAN, with Bader's analysis of the density", "program": "our DFT code", "known_error": "In our tests on over 100 crystals, our DFT code's and VASP's mean charges of an element differed by 0.01 e in the median, and by about 0.3 e at most, in perchlorates, where our DFT code's match a calculation with all the electrons."}, "notes": ["Sites are numbered by element in the order of the structure's list, and are given only where an element's atoms differ by 0.05 e or more.", "A Bader charge is not an oxidation state: in a salt it's usually smaller, and in an alloy it also counts how the atoms share the space.", "Our own script averages the atoms' charges, and gives any maximum of the density on a bond between two like atoms of a non-metal or metalloid to those atoms.", "Electrons between the atoms, as in an electride, count as an atom's unless the density has a maximum there.", "The values leave out spin–orbit coupling."], "structure": {"cell": {"a": 4.646, "c": 10.529}, "sites": [["La", "2g", 0, 0.5, 0.2397], ["Rh", "1a", 0, 0, 0], ["Pd", "1b", 0.5, 0.5, 0], ["Pd", "2g", 0, 0.5, 0.6277], ["Sb", "1c", 0.5, 0.5, 0.5], ["Sb", "1d", 0, 0, 0.5], ["Sb", "2g", 0, 0.5, 0.8754]], "relaxed_in": "r²SCAN", "starting_structure": "a calculated one from the Alexandria database"}, "values": {"mean_charges_e": {"La": 1.61, "Rh": -0.76, "Pd": -0.74, "Sb": -0.06}, "charges_of_unlike_sites_e": {"Pd1": -0.64, "Pd2": -0.79, "Sb1": -0.03, "Sb2": -0.02, "Sb3": -0.1}, "mean_basin_volumes_Å3": {"La": 23.3, "Rh": 21.4, "Pd": 21.1, "Sb": 24.0}}, "ground_state": {"method": "r²SCAN", "program": "our DFT code", "energy_above_hull_meV_per_atom": 46, "magnetic_order": "none"}, "run_times": {"this_property": ["Our DFT code, r²SCAN single point with Bader charges (10 atoms, 384 k-points): 50 s on 4 vCPUs (AMD EPYC)."]}}